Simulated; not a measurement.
{"formula": "RbNaHfS3", "space_group": "C2/c", "property": "relaxed structure and formation energy", "method": {"name": "r²SCAN+rVV10", "program": "dft"}, "notes": ["A learned potential took the relaxation's first steps, and DFT finished it. No distortion of lower symmetry was looked for, except any that an order of spins or orbitals brings, so the crystal may be unstable against one.", "The values with spin–orbit coupling rest on a further run, with no atom moved. All the others leave it out.", "The hull is built from a list of measured and predicted phases of these elements, in the same method. Most of those were relaxed by a learned potential and then loosely by DFT, which in a few left the potential's cell as it was.", "In our tests the cohesive energies of 22 transition metals missed by 0.4 eV per atom on average, and a compound carries its elements' errors in proportion.", "A label such as S1 counts that element's sites, in the structure's order.", "The formation energy is relative to bcc Rb, bcc Na, hcp Hf and orthorhombic S₈.", "Our list of phases has no other structure of this formula, so none was compared.", "The gap in r²SCAN+rVV10 is typically 20 to 30% too narrow, by our tests."], "values": {"formation_energy_eV_per_atom": -1.694, "energy_above_hull_meV_per_atom": 36, "cohesive_energy_eV_per_atom": 4.67, "band_gap_eV": 2.51, "gap_is_direct": false, "least_direct_gap_eV": 2.61, "density_g_per_cm3": 4.0, "volume_Å3_per_atom": 26.52, "magnetic_order": "none", "formation_energy_with_spin_orbit_eV_per_atom": -1.693, "band_gap_with_spin_orbit_eV": 2.5, "least_direct_gap_with_spin_orbit_eV": 2.6, "dimensions_of_bonding": 3, "is_polar": false, "nearest_neighbours_Å": {"Hf–S": 2.34, "Na–S": 2.7, "Rb–S": 3.41}, "neighbours": {"Rb": "8 S at 3.41 to 3.65 Å [RbS₈ cube]", "Na": "5 S (1 at 2.70, 2 at 2.77 and 2 at 2.82 Å) [NaS₅ trigonal bipyramid]", "Hf": "5 S (1 at 2.34, 2 at 2.46 and 2 at 2.56 Å) [HfS₅ trigonal bipyramid]", "S1": "1 Hf at 2.34 Å, 1 Na at 2.70 Å and 4 Rb (2 at 3.41 and 2 at 3.52 Å)", "S2": "2 Hf at 2.46 and 2.56 Å, 2 Na at 2.77 and 2.82 Å and 2 Rb at 3.60 and 3.65 Å"}, "shortest_distances_of_other_pairs_Å": {"Hf–Hf": 3.69, "Na–Hf": 3.93, "Na–Na": 3.98}, "lowest_mixture_of_other_formulas": [{"formula": "Na2HfS3", "space_group": "C2/m", "share_of_atoms": 0.5, "formation_energy_eV_per_atom": -1.726, "structure_is_by_analogy": true}, {"formula": "Rb2HfS3", "space_group": "Pnma", "share_of_atoms": 0.5, "formation_energy_eV_per_atom": -1.735, "structure_is_from": "Alexandria"}], "energy_above_that_mixture_meV_per_atom": 36}, "structure": {"cell": {"a": 7.015, "b": 13.647, "c": 6.776, "beta": 101.16}, "sites": [["Rb", "4e", 0, 0.2434, 0.25], ["Na", "4e", 0, 0.9232, 0.25], ["Hf", "4e", 0, 0.5536, 0.25], ["S", "4e", 0, 0.7253, 0.25], ["S", "8f", 0.2317, 0.461, 0.5016]], "relaxed_in": "r²SCAN+rVV10", "before_relaxation": {"source": "a calculated one, made by putting other elements into a structure from the Materials Project or the Crystallography Open Database and relaxing it with the learned potential PET-OMat", "space_group": "C2/c", "cell": {"a": 7.171, "b": 13.822, "c": 6.846, "beta": 100.01}, "sites": [["Rb", "4e", 0, 0.2443, 0.25], ["Na", "4e", 0, 0.9231, 0.25], ["Hf", "4e", 0, 0.5536, 0.25], ["S", "4e", 0, 0.7238, 0.25], ["S", "8f", 0.2284, 0.4652, 0.5012]]}}, "notes_on_the_results": {"notes": ["Through its 5 S, Na shares edges with 2 Na and 2 Hf, and corners with 5 Hf. Through its 5 S, Hf shares edges with 2 Na and 2 Hf, and corners with 5 Na. That count leaves out Rb.", "No moments survive from a start with parallel spins.", "The band gap is indirect, from Γ to a point near k = (0.15, 1, 0.21). The least direct gap lies at Γ. Here k is in the reciprocal axes of the conventional cell."], "on_the_method": {"known_error": "On compounds with a large volume per atom in our tests, it missed measured formation enthalpies by 0.06 eV per atom and volumes by 1.7% on average. Its competing phases and elements may have used any of our builds. Put on one zero, their energies agreed within 0.13 meV per atom in nine of ten, but about one magnetic run in fifty ended in another state."}}, "run_times": {"relaxation_and_ground_state": ["The learned potential PET-MAD, first guess at the structure, which DFT may not use (12 atoms): 11 s on 4 vCPUs (AMD EPYC).", "r²SCAN+rVV10 single point, 2 runs (12 atoms): 12 s (3×3×3 k-mesh) and 19 s (32 k-points, spin-polarised) on 4 vCPUs (Intel Xeon).", "r²SCAN+rVV10 single point (12 atoms, 135 k-points): 8 s on 16 vCPUs (AMD EPYC).", "r²SCAN+rVV10 relaxation (12 atoms, 32 k-points, 6 steps): 11 s on 16 vCPUs (AMD EPYC).", "r²SCAN+rVV10 single point with band energies (12 atoms, 32 k-points, bands at 80 k-points): 8 s on 16 vCPUs (AMD EPYC).", "r²SCAN+rVV10 single point with band energies, 2 runs (12 atoms, 32 k-points, bands at 15 k-points): 14 to 20 s each on 4 vCPUs (Intel Xeon).", "r²SCAN+rVV10+SOC single point with band energies (12 atoms, 3×3×3 k-mesh, bands at 12 k-points): 9 s on 16 vCPUs (Intel Xeon).", "Together these used 15 vCPU-minutes."]}}